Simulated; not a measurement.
{"material": "amorphous Hf₆₅Nb₃₅ oxide", "nominal_atomic_percent": {"Hf": 20.47, "Nb": 11.02, "O": 68.5}, "how_its_cells_were_made": "The learned potential PET-MAD-S 1.6 cooled 6 melts of about 100 atoms (starting temperature 4000 to 4500 K) at 89 to 98 K/ps, with its pressure corrected to DFT's, to 45% of their starting temperature, and then to 300 K in a few ps. VASP, in r²SCAN+rVV10 without spin, then relaxed each glass's atoms and volume at 0 K. Springs kept the hot anions from pairing. So fast a quench leaves more disorder than a real glass has, and the composition may really crystallise or unmix.", "cell": "Number 5 of 6. One cell's values scatter about the glass's.", "atoms_in_the_cell": {"Hf": 20, "Nb": 12, "O": 70}, "structure": {"method": "A learned potential's quench, last relaxed in r²SCAN+rVV10 by our DFT code.", "cubic_cell_side_angstrom": 10.763, "positions_angstrom": {"Hf": [[9.11, 3.99, 1.5], [4.31, 6.49, 6.47], [7.0, 4.14, 4.15], [4.3, 10.06, 4.89], [4.08, 10.65, 10.59], [1.21, 8.47, 10.56], [3.65, 4.53, 3.79], [4.04, 8.15, 2.31], [10.7, 4.46, 4.5], [6.76, 7.18, 3.82], [6.08, 5.12, 0.95], [8.91, 7.34, 10.07], [10.08, 10.04, 7.88], [1.35, 6.05, 1.98], [1.67, 10.68, 2.9], [1.03, 8.14, 5.15], [2.99, 8.97, 7.9], [8.99, 1.38, 3.66], [5.69, 7.74, 9.85], [6.52, 9.3, 7.39]], "Nb": [[5.25, 1.95, 2.67], [5.69, 2.27, 6.52], [2.95, 5.58, 9.92], [9.07, 0.26, 0.48], [2.08, 2.8, 1.03], [6.21, 2.32, 9.97], [8.77, 2.48, 7.01], [1.25, 1.27, 5.97], [8.95, 6.91, 6.27], [9.95, 8.68, 2.43], [0.01, 4.36, 9.46], [2.4, 3.81, 7.31]], "O": [[10.06, 8.53, 6.33], [8.78, 9.06, 0.61], [4.4, 3.1, 7.4], [2.45, 7.63, 1.13], [9.65, 3.81, 6.22], [2.67, 0.66, 4.77], [1.14, 6.03, 10.39], [0.29, 3.51, 0.46], [4.53, 8.74, 6.41], [4.59, 6.22, 10.66], [3.22, 4.83, 5.76], [7.34, 8.04, 5.98], [7.1, 2.3, 3.14], [1.66, 4.43, 3.41], [0.19, 9.69, 3.97], [10.5, 8.38, 9.12], [8.96, 10.47, 2.54], [9.67, 3.05, 8.77], [7.06, 2.37, 8.16], [10.71, 6.28, 5.41], [5.4, 1.31, 0.94], [7.55, 0.83, 10.46], [2.36, 9.94, 9.66], [8.09, 5.78, 4.96], [2.12, 3.78, 9.49], [9.29, 1.93, 1.55], [7.14, 6.56, 10.7], [7.15, 3.54, 6.12], [5.1, 2.94, 4.79], [5.32, 0.44, 3.65], [5.0, 8.94, 0.58], [1.33, 3.25, 5.72], [4.83, 9.45, 8.82], [8.2, 10.36, 7.52], [7.41, 8.5, 9.08], [3.32, 10.23, 1.85], [10.33, 5.23, 2.54], [7.61, 5.23, 2.44], [8.24, 1.35, 5.52], [0.08, 1.49, 4.46], [2.85, 1.56, 0.03], [2.23, 1.9, 7.5], [7.41, 3.58, 0.4], [5.67, 6.87, 2.17], [0.61, 9.81, 1.32], [5.39, 8.67, 3.88], [2.46, 7.46, 6.49], [5.5, 0.33, 6.41], [3.43, 2.64, 2.65], [8.9, 6.42, 8.01], [9.09, 3.47, 3.69], [8.56, 7.92, 3.35], [2.71, 7.5, 9.21], [3.55, 5.35, 8.09], [10.46, 7.41, 0.96], [10.36, 1.13, 7.05], [2.79, 4.7, 1.05], [0.65, 7.48, 3.26], [4.99, 1.15, 9.26], [1.45, 9.99, 6.82], [5.09, 3.76, 10.35], [1.14, 1.66, 2.13], [5.38, 4.12, 2.64], [5.5, 7.04, 7.94], [3.23, 6.38, 3.17], [2.76, 8.98, 4.03], [9.42, 5.3, 10.46], [0.82, 4.86, 7.78], [10.16, 0.18, 9.74], [5.48, 5.79, 4.83]]}}, "density": {"method": "The volume that VASP's r²SCAN+rVV10 gave after the learned potential's quench.", "known_error": "It was 4% from the measured density (root mean square) in 45 oxide glasses and dense films.", "g_per_cm3": 7.73}, "thermal_conductivity": {"method": "Calculated by the harmonic theory of Allen and Feldman, in r²SCAN+rVV10 without spin, by our plane-wave PAW DFT code. That relaxed the cell's atoms again at its volume, to 0.003 eV/Å, and found its force constants by perturbation theory, at 500 eV and Γ. They were interpolated to 4×4×4 wavevectors, with the long-ranged forces of the Born charges. A mode's diffusivity sums its couplings to the others by the heat flux, and we gave that sum's delta function a Gaussian's standard deviation of 1.1 meV, which is four spacings of the lower half of the modes. The modes have Bose–Einstein statistics, and the structure is frozen at every temperature. Anharmonicity, the long free paths of sound waves, any electrons' heat and a film's interfaces are left out.", "known_error": "It usually reads low, and it failed its check on films. For about 55 bulk oxide glasses at room temperature, it gave a median 0.8 of the measured value, and 0.65 to 1.1 for eight in ten. About a quarter of those were measured as diffusivities, which we multiplied by our own heat capacities. For 19 oxide and nitride films the median was 0.8 too, but that range was 0.5 to 1.6, and it predicted the changes between one laboratory's films no better than assuming none. In–Zn and In–Ga–Zn oxides read 0.45 to 0.75, and no oxide of Hf or Zr could be checked. Other temperatures are nearly unchecked, and the cold values can be much lower still, as Si₃N₄'s was at 100 K.", "at_300_k_w_per_m_k": 0.874, "along_x_y_and_z_at_300_k_w_per_m_k": [0.905, 0.828, 0.889], "by_temperature_w_per_m_k": {"100 K": 0.403, "150 K": 0.574, "200 K": 0.706, "250 K": 0.803, "300 K": 0.874, "400 K": 0.964, "500 K": 1.01, "600 K": 1.05}}, "dielectric_response": {"method": "Perturbation theory in r²SCAN+rVV10 by our DFT code, on a shifted 2×2×2 mesh, with the ions' part from the harmonic modes at Γ. One soft mode can dominate that part in a cell.", "known_error": "These weren't themselves checked against measurements. In 356 oxide cells both constants were a median 2% above those of a method in VASP, whose static constant erred by about 25% against measured oxides. That one was 1.6 to 1.8 times too high for five of nine films with much La or Zr, and only 0.4 to 0.6 of the four highest measured constants, those of Nb₂O₅, SrTa₂O₆, LaLuO₃ and a bismuth borate.", "electronic_dielectric_constant": 4.77, "static_dielectric_constant": 21.0, "mean_born_charges_e": {"Hf": 5.28, "Nb": 5.89, "O": -2.52}}, "run_times": ["r²SCAN+rVV10 relaxation, perturbation theory with a field and Allen–Feldman sums in our DFT code (102 atoms): 817 s on 16 vCPUs (AMD EPYC)."]}